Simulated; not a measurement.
{"formula": "Mg2HgCdSe4", "space_group": "I-42m", "property": "point defect", "of": {"defect": "Li on Cd's site"}, "method": {"name": "r²SCAN+rVV10 supercell at one k-point, searched from several starting structures in PBEsol, corrected for its size, and set against HSE06's band edges", "program": "VASP 6.6.1, with our DFT code for the band edges and the permittivity, and pydefect 0.10.1 for the correction", "known_error": "Twenty-four acceptors' levels were 0.26 eV from measured ones on average, and mostly too deep, and localised holes were up to 0.8 eV too deep; formation energies were 0.5 eV off for Schottky and Frenkel pairs, nearly all in halides, and a like calculation of neutral oxygen vacancies was 0.8 eV off."}, "notes": ["Charges from +1 to −1 were calculated, in a supercell of 48 atoms whose images lie 11.3 Å apart. There, at one mean-value k-point, away from Γ, VASP relaxed ten defect structures with PBEsol, and then, with r²SCAN+rVV10, the best at each charge that the defect held. A relaxation stops, often at its first step in the second functional, once it is predicted to gain under 4 meV more in the first or 8 meV in the second, and that gain is counted. One that runs out of steps may have up to 50 meV left. The size correction (after Kumagai and Oba) uses a static permittivity of 9.5 to 10.3 by axis.", "The remaining notes are on the crystal's structure and ground state.", "The gap in r²SCAN+rVV10 is typically 20 to 30% too narrow, by our tests.", "With spin–orbit coupling a gap in r²SCAN+rVV10 is usually too narrow, so it needn't be nearer the real one than the gap without."], "caution": "Some of these results are doubtful; see the notes after them.", "structure": {"cell": {"a": 6.047, "c": 11.946}, "sites": [["Mg", "4d", 0, 0.5, 0.25], ["Hg", "2a", 0, 0, 0], ["Cd", "2b", 0, 0, 0.5], ["Se", "8i", 0.2481, 0.2481, 0.3686]], "relaxed_in": "r²SCAN+rVV10", "starting_structure": "a calculated one from the Alexandria database"}, "values": {"host_band_gap_eV": 1.98, "stable_charges": [1, 0, -1], "transition_levels": [{"charges": "+1/0", "above_valence_band_eV": 0.31, "below_conduction_band_eV": 1.67}, {"charges": "0/-1", "above_valence_band_eV": 0.4, "below_conduction_band_eV": 1.58}], "formation_energy_with_fermi_level_at_valence_band_top_eV": {"+1": 0.69, "0": 1.0, "-1": 1.4}, "formation_energy_with_fermi_level_in_mid_gap_eV": 0.41, "growth_for_these_energies": {"favours_the_defect": "most", "chemical_potentials_from_elements_at_0_K_eV": {"Li": -2.1, "Cd": -1.39}, "in_equilibrium_with": ["the phases into which the crystal would decompose, in its place", "solid CdSe from the Materials Project", "solid MgSe from the Materials Project", "solid Li₂Se from the Materials Project", "solid MgSe₂ from the Materials Project"]}, "unpaired_electrons": {"+1": 0, "0": 1, "-1": 0}}, "ground_state": {"method": "r²SCAN+rVV10", "program": "our DFT code", "energy_above_hull_meV_per_atom": 26, "magnetic_order": "none"}, "notes_on_the_results": {"notes": ["Aligned by the mean electrostatic potential, HSE06's valence-band top lies 0.29 eV below r²SCAN+rVV10's, and its conduction-band bottom 0.20 eV above r²SCAN+rVV10's, whose gap is 1.49 eV with the supercell's settings. These values leave out spin–orbit coupling, which narrows the ground state's gap by 0.11 eV. Unless it is said below, a deep level stays put while those edges move, so its depth changes by that edge's shift.", "At the level (0/−1) the hole is localised on a single Se (one with 1 Hg, 1 Li and 2 Mg neighbours), though it is at the point of spreading. Its energy is taken from the orbital that it empties, in the distorted cell with that orbital filled, since r²SCAN would spread it out, and moves with the valence-band top from r²SCAN to HSE06. In our tests holes that spread this far over their neighbours came out 0.2 to 0.3 eV too deep in a cell of the usual size.", "At a charge of −1, it has 4 Se at 2.53 to 2.56 Å, where Cd had 4 Se at 2.64 Å. At a charge of +1, it has 4 Se at 2.43 to 2.56 Å, where Cd had 4 Se at 2.64 Å, and lies 0.5 Å off the site, and 2 Se atoms have moved 0.9 Å off their sites, and two Se have formed a bond of 2.43 Å. At a charge of 0 the defect has the localised hole. 47% of its orbital is on one Se, with 18% in all on two more Se nearby. The first Se's 2 bonds to Mg, of 2.53 Å, lengthen by 0.06 Å, its bond to Li, of 2.53 Å, lengthens by 0.30 Å, and its bond to Hg, of 2.62 Å, lengthens by 0.17 Å. The Se moves 0.22 Å relative to those neighbours.", "These energies put the crystal 26 meV per atom above its competing phases of other formulas, which is within the functional's error, so it is taken as level with them, which narrows the chemical potentials' range or fixes them.", "The following capture's numbers are only for information, and aren't settled, since the carrier is loosely trapped, and in GaN such a one's emission came out 0.8 eV too low. At a charge of 0 the defect can capture an electron from the conduction-band bottom, which frees 1.58 eV. The atoms then move, by 5.3 amu^½ Å in mass-weighted distance, and give 0.40 eV to phonons, so the emission peaks at 1.18 eV. Of that relaxation, 0.12 eV is the correction for the cell's size, mostly for the ions' polarisation beyond it. The motion and its forces are only those within the cell. By the forces that set off that motion, the phonons' mean energy is 25 meV, and so the Huang–Rhys factor is 16. That makes the band 0.24 eV wide at half its height in the cold, and 0.35 eV at 300 K. The two states' parabolas cross 0.87 eV up, which is the classical barrier to capture without light. Any error in HSE06's gap passes into these energies.", "With the Fermi level less than 0.58 eV below the conduction-band bottom its energy is below zero, so it would form until it had pushed the Fermi level back.", "The charge 0 is stable by only 0.05 eV, which is within this method's error, so it may not be stable at all. This Li has no valence electron left to give once the defect's charge is −1, so at +1 the further holes are on the host's atoms. Only the nearest neighbours are listed, so longer bonds may be left out."]}, "run_times": {"this_property": ["Our DFT code, r²SCAN single point, 2 runs (8 atoms): 9 s (75 k-points) and 14 s (200 k-points) on 4 vCPUs (AMD EPYC).", "Our DFT code, r²SCAN single point with band energies, 2 runs (8 atoms, 75 k-points): 8 s (bands at 3 k-points) and 26 s (bands at 49 k-points) on 4 vCPUs (AMD EPYC).", "Our DFT code, HSE06 single point with band energies (8 atoms, 75 k-points, bands at 1 k-point): 48 s on 16 vCPUs (AMD EPYC).", "Our DFT code, r²SCAN single point with band energies (8 atoms, 5×5×5 k-mesh, bands at 4 k-points): 7 s on 4 vCPUs (Intel Xeon 6975P-C).", "Our DFT code, r²SCAN DFPT Γ-point phonons, permittivity and Born charges with their ground state (8 atoms, 75 k-points, 7×7×7 k-mesh for the density and further k-points of its own for the field's response): 2.9 min on 4 vCPUs (Intel Xeon Platinum 8488C).", "pydefect, finite-size charge corrections, 15 runs: 2 to 3 s each on 4 vCPUs, summing to 37 s.", "Its runs, timed or not, include those on the perfect crystal, and any on an element, but not those behind its hull of competing phases."]}}